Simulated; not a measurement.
{"formula": "Ra3V2S8", "space_group": "R-3m", "property": "refractive index and optical absorption", "method": {"name": "r²SCAN+rVV10 by independent particles, moved to HSE06's gap, without excitons, local fields, phonons or spin–orbit coupling", "program": "dft", "known_error": "In our tests on 54 crystals with direct gaps over 1.2 eV, it missed the refractive index measured below the gap by 3% on average, while Abbe numbers were about a quarter too high, and absorption near the edge was often only half the measured."}, "notes": ["The onsets share the error of HSE06's gap. We have no test on such crystals, and in our tests on other compounds of early transition metals HSE06 was usually wider than the measured gap, mostly an edge of absorption, by 0.4 to 1.0 eV.", "Coordinates of k are in the reciprocal axes of the conventional cell.", "The remaining notes are on the crystal's structure and ground state.", "Nearly all the compounds of Ra from which the hull is built are copies of like elements' compounds, so a missing competing phase is likelier than usual.", "The gap in r²SCAN+rVV10 is typically 20 to 30% too narrow, by our tests."], "values": {"refractive_index_at_long_wavelengths": 2.53, "electronic_permittivity": 6.42, "refractive_index_at_589_nm": 2.89, "refractive_index_at_589_nm_by_polarisation": {"across c": 2.91, "along c": 2.85}, "birefringence_at_long_wavelengths": 0.016, "birefringence_at_589_nm": 0.058, "abbe_number": null, "onset_of_direct_absorption_at_1_per_μm_eV": 2.43, "onset_above_band_gap_eV": 0.18, "onset_of_direct_absorption_at_10_per_μm_eV": 2.56, "direct_absorption_at_589_nm_per_μm": 0, "efficiency_of_an_ideal_solar_cell_0.5_μm_thick_by_direct_absorption_percent": 12.6}, "structure": {"cell": {"a": 6.753, "c": 26.734}, "sites": [["Ra", "3a", 0, 0, 0], ["Ra", "6c", 0, 0, 0.2101], ["V", "6c", 0, 0, 0.4083], ["S", "6c", 0, 0, 0.3286], ["S", "18h", 0.163, 0.837, 0.1039]], "relaxed_in": "r²SCAN+rVV10", "starting_structure": "a guess, made by putting other elements into another crystal's structure, with its cell estimated from like compounds, by learned potentials and a fit to DFT's volumes"}, "ground_state": {"method": "r²SCAN+rVV10", "program": "dft", "energy_above_hull_meV_per_atom": 0, "magnetic_order": "none"}, "notes_on_the_results": {"notes": ["Every transition is moved up by 0.69 eV, which makes the least direct gap 2.43 eV, as in HSE06. The band gap in HSE06 is 2.25 eV, and without phonons nothing is absorbed between the two.", "The transition across r²SCAN+rVV10's least direct gap, at a point near k = (0.31, 0, 1.31), is weak: its Kane energy 2|p|²/m is 0.26 eV, as a mean over polarisations (0.38 across c and 0.00 along c). The first transition at that point whose mean Kane energy is 1 eV or more lies 1.47 eV higher.", "Some polarisation reaches 1 per μm at 2.43 eV, and at 2.54 eV all of them do, a spread of 0.11 eV. By axis, it is first reached at 2.43 eV across c and 2.54 eV along c.", "Up to 9 eV, the mean ε₂, smoothed by 0.1 eV, has peaks of 7.2 at 3.0 eV, 9.0 at 4.2 eV and 6.4 at 5.1 eV.", "The mean index rises by 0.7252 from 656 to 486 nm, for an Abbe number of 2.6, which doesn't count, since the crystal absorbs at or near those wavelengths.", "Sunlight (AM1.5G) offers 9.8 mA/cm² above the band gap of 2.25 eV, of which a film 500 nm thick on a mirror, with no reflection at its front, absorbs 7.0 by direct transitions. With only the radiative loss of a perfect absorber with that gap, a film's efficiency would be 12.6%."]}, "run_times": {"this_property": ["HSE06 single point with band energies (13 atoms, 36 k-points, bands at 3 k-points): 13 s on 32 vCPUs (AMD EPYC).", "r²SCAN+rVV10 single point with independent-particle optics, 2 runs (13 atoms, 4×4×4 k-mesh): 61 s (1 k-point for the optics, 49 empty bands) and 15 min (89 empty bands, k·p interpolation between the k-points) on 4 vCPUs (Intel Xeon).", "Together these used 70 vCPU-minutes."]}}